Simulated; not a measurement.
{"formula": "ScZrPd6", "space_group": "P4/mmm", "property": "optical response and colour of a metal", "method": {"name": "r²SCAN", "program": "dft", "known_error": "In our tests on 21 metals, its reflectance near 633 nm missed the measured one by 4 percentage points in the median, but by 19 to 28 in copper, TiN and AuAl₂, and in an earlier test by 38 in VN."}, "notes": ["The spectrum is that of independent particles, without local fields or spin–orbit coupling. The free electrons' damping isn't calculated, but taken as 0.1 eV. The transitions between bands are smeared by 0.1 eV, and their lifetimes, which would smooth peaks and dips, are left out.", "A reflectance is a flat surface's at normal incidence, and the colour is that of its mirror reflection in daylight. They and ε are means over polarisations. The film is free-standing and has that mean ε, and the sunlight is AM1.5G. The sphere is far smaller than the wavelength, and a value for a range is a mean over photon energy.", "The lowest plasmon is taken as the first energy at which ε₁ rises through zero with an ε₂ under 2, or under 5 if that zero is sharp. The strongest peak of energy loss can lie far higher. Over 8 eV ε₁ often grazes zero, so the plasmon can be many eV wide, and another zero could have counted. Its energy hasn't been tested against measurement."], "values": {"unscreened_plasma_energy_of_free_electrons_eV": 3.91, "least_unscreened_plasma_energy_over_polarisations_eV": 3.64, "polarisation_of_plasmon_and_onset": "none, as they are those of the mean ε", "lowest_plasmon_eV": 9.19, "interband_onset_eV": null, "reflectance_percent": {"450 nm": 68, "550 nm": 63, "633 nm": 59, "650 nm": 58}, "permittivity_at_633_nm": {"ε1": 33, "ε2": 36}, "interband_ε2": {"0.5 eV": 4.6, "0.75 eV": 9.2, "1 eV": 2.7, "1.25 eV": 1.3, "1.5 eV": 11, "2 eV": 39, "3 eV": 17, "5 eV": 8.0}, "colour_CIELAB": {"L*": 83, "a*": -2, "b*": -4, "C*": 4}, "sunlight_absorbed_by_an_opaque_piece_percent": 45, "daylight_through_a_10_nm_film_percent": 8, "width_of_hyperbolic_range_eV": 0.0, "absorption_of_a_small_sphere_in_water_um2_per_um3": {"400 to 700 nm": 7.5, "700 to 1350 nm": 1.4}, "mean_interband_ε2_from_800_to_2500_nm": 5.1}, "structure": {"cell": {"a": 3.983, "c": 7.976}, "sites": [["Sc", "1a", 0, 0, 0], ["Zr", "1b", 0, 0, 0.5], ["Pd", "1c", 0.5, 0.5, 0], ["Pd", "1d", 0.5, 0.5, 0.5], ["Pd", "4i", 0, 0.5, 0.2506]], "relaxed_in": "r²SCAN", "starting_structure": "a calculated one from the Alexandria database"}, "ground_state": {"method": "r²SCAN", "program": "dft", "energy_above_hull_meV_per_atom": 0, "magnetic_order": "none"}, "notes_on_the_results": {"notes": ["The free electrons' plasma energy is 3.91 eV (4.0 across c and 3.6 along c). The mean ε₁ first rises through zero at 0.83 eV, but with an ε₂ of 9.3 that is too damped to count as a plasmon. The lowest zero that is sharp, or has little loss, is the plasmon at 9.19 eV.", "Up to 8 eV, the mean ε₂ of the transitions between bands has local peaks of 9.6 at 0.7 eV, 48 at 2.3 eV and 20 at 3.8 eV. It is already over 1 at 0.3 eV, the lowest energy that is looked at, so no onset is given. A clear window, in which it stays under 1 just above the plasmon, is looked for only where the plasmon lies under 5 eV.", "Between 0.5 and 5 eV, a small sphere of it in water absorbs with its most prominent peak at 0.84 eV, where its cross-section for each volume is 8.5 μm² per μm³ and ε is 0.68 + 7.7i. By 5 eV that cross-section has risen further, to 64. The sphere's plasmon needs ε₁ near −3.5 and a small ε₂."]}, "run_times": {"this_property": ["r²SCAN single point with independent-particle optics (8 atoms, 486 k-points, 145 bands, k·p interpolation between the k-points): 97 s on 4 vCPUs (AMD EPYC)."]}}